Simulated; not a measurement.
{"formula": "Cd2GeP4", "space_group": "Pnma", "property": "point defect", "of": {"defect": "O on P's site", "site": ["P", "4c", 0.0992, 0.25, 0.9621]}, "method": {"name": "HSE06 supercell at one k-point, with the atoms held where r²SCAN left them after a search in PBEsol, and corrected for its size", "program": "VASP 6.6.1, with our DFT code for the band gap and the permittivities, and pydefect 0.10.1 for the correction"}, "notes": ["Only the nearest neighbours are listed, so longer bonds may be left out."], "caution": "Some of these results are doubtful; see the notes after them.", "values": {"host_band_gap_eV": 1.26, "stable_charges": [1, 0, -1], "transition_levels": [{"charges": "+1/0", "above_valence_band_eV": 0.79, "below_conduction_band_eV": 0.48}, {"charges": "0/-1", "above_valence_band_eV": 0.82, "below_conduction_band_eV": 0.45}]}, "structure": {"cell": {"a": 7.056, "b": 7.043, "c": 12.35}, "sites": [["Cd", "8d", 0.0914, 0.0185, 0.1331], ["Ge", "4c", 0.418, 0.25, 0.9206], ["P", "4c", 0.0959, 0.25, 0.4168], ["P", "4c", 0.0992, 0.25, 0.9621], ["P", "8d", 0.0433, 0.5151, 0.6708]], "relaxed_in": "r²SCAN", "starting_structure": "a guess, made by putting other elements into another crystal's structure, and relaxing or resizing it with learned potentials"}, "ground_state": {"method": "r²SCAN", "program": "our DFT code", "energy_above_hull_meV_per_atom": 31, "magnetic_order": "none"}, "notes_on_the_results": {"notes": ["Charges from +1 to −3 were calculated, in a supercell of 56 atoms whose images lie 10.0 Å apart. There, at one mean-value k-point, away from Γ, VASP relaxed 22 defect structures with PBEsol, and then, with r²SCAN, the best at each charge that the defect held. A relaxation stops, often at its first step in the second functional, once it is predicted to gain under 4 meV more in the first or 8 meV in the second, and that gain is counted. One that runs out of steps may have up to 50 meV left. The size correction (after Kumagai and Oba) uses a static permittivity of 13.5 to 15.4 by axis. Of three sites it is on the one that is lowest at a charge of +1, by 0.28 and 1.10 eV in PBEsol. Its other charges were started only there, and on another site its levels may differ.", "VASP then ran HSE06 on four of the defect's structures and on the perfect cell, with the atoms held. Those are the states that were stable in r²SCAN or might become so, and the hybrid hasn't tested any other charge. The valence-band top is the perfect cell's highest level, moved by r²SCAN's step from its k-point to the true top, and the gap of 1.3 eV is HSE06's by our DFT code.", "As the Fermi level rises through the gap, the defect's charge goes from +1 to 0, then −1. (+1/0) lies 0.79 eV above the valence-band top and 0.48 eV below the conduction-band bottom. (0/−1) lies 0.82 eV above the valence-band top and 0.45 eV below the conduction-band bottom.", "Counting from the valence-band top, the study from r²SCAN's energies, in the same gap, has (+1/0) at 0.69 eV; (0/−1) at 0.80 eV.", "At a charge of +1, it has 1 Ge at 1.82 Å and 2 Cd at 2.39 to 2.42 Å, where P had 1 Ge at 2.31 Å and 4 Cd at 2.60 to 2.67 Å (of which 2 Cd are now 3.10 to 3.14 Å away), and lies 0.4 Å off the site. At a charge of 0, with one unpaired electron and 44% of the atoms' spin on two Cd and one O, it has 1 Ge at 1.83 Å and 2 Cd at 2.38 Å, where P had 1 Ge at 2.31 Å and 4 Cd at 2.60 to 2.67 Å (of which 2 Cd are now 2.93 to 2.97 Å away), and lies 0.5 Å off the site. At a charge of −1, it has 1 Ge at 1.81 Å and 2 Cd at 2.30 Å, where P had 1 Ge at 2.31 Å and 4 Cd at 2.60 to 2.67 Å (of which 2 Cd are now 3.26 Å away), and lies 0.9 Å off the site.", "The charge 0 is stable by only 0.01 eV, which is within this method's error, so it may not be stable at all.", "The remaining notes are on the crystal's structure and ground state.", "At its size, the gap in r²SCAN is typically 20 to 40% too narrow, by our tests, and can be under half the real one."], "on_the_method": {"known_error": "Twenty donors' levels were 0.13 eV from measured ones on average, but the eight deeper than 0.1 eV were 0.3 off and the worst 1.2."}}, "run_times": {"this_property": ["Our DFT code, r²SCAN single point (28 atoms, 18 k-points): 19 s on 4 vCPUs (AMD EPYC).", "Our DFT code, HSE06 single point with band energies (28 atoms, 24 k-points, bands at 6 k-points): 4.4 min on 32 vCPUs (AMD EPYC).", "Our DFT code, r²SCAN single point with band energies (28 atoms, 32 k-points, bands at 4 k-points): 36 s on 4 vCPUs (AMD EPYC).", "Our DFT code, r²SCAN DFPT Γ-point phonons, permittivity and Born charges with their ground state (28 atoms, 48 k-points, 320-point k-mesh for the density and further k-points of its own for the field's response): 7.6 min on 16 vCPUs (AMD EPYC).", "pydefect, finite-size charge corrections, 25 runs: 2 s each on 4 vCPUs (Intel Xeon), summing to 50 s.", "Its runs, timed or not, include those on the perfect crystal, and the semilocal search for the defect's structures."]}}